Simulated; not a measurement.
{"material": "amorphous SiO₂/largely crystalline HfO₂ with an oxide layer of 50% Tc and 50% Y, at 3.6×10¹⁴ cations/cm²", "family": "thinner and thicker dipole layers between amorphous silica and largely crystalline hafnia", "design": {"dopant": "Tc", "codopant": "Y", "share": 50, "cations": 4}, "added_cations_1e14_per_cm2": {"Tc": 1.81, "Y": 1.81}, "method": "Learned potentials made this structure. NEP89 quenched the two films, and PET-MAD relaxed them, and then, with every mass set to 25 u, melted the middle of the stack at 5000 K, held it at 3200 K for 4.5 ps, cooled it to 1400 K in 9 ps and then to 100 K, and relaxed it. r²SCAN at 500 eV (PAW, Γ point, dipole correction) then relaxed it for up to 12 steps, towards 0.12 eV/Å. Atoms tagged 0 stayed where the potentials put them, and those tagged 2 moved as one body. The undoped stacks' and crystalline oxides' values were calculated beforehand in the DFT code, with the same PAW files. A threshold shift is the vacuum step of a blank, which is the same stack with a layer of HfO₂, less this stack's. In trials with Tc alone, at eight cations a cell, no chain of bonds joined the silica to the hafnia in 8 of 11 cells. The shift of such a cell is that of two separate faces with the oxide between them, and not of a bonded gate stack. The blank's layer has as many cations as this one. What HSE06 adds to the blank is taken from a blank with eight. No cell was tested for whether bonds still join the silica to the hafnia.", "check_against_measurements": "At this dose the method failed its check. With La, Al and Y, mean shifts from the blank were 0.165 V off, where predicting no shift gives 0.166, though the three came out in the measured order. From the stack with no layer, which wasn't the check's zero, they were 0.05 V off. The measured values were interpolated or scaled from other doses, and the other elements and quantities are unchecked at this one. No measured shift was compared for Tc. Measured with Y alone, in other stacks: −0.14 V for 0.1 nm of its oxide, and −0.22 V for 0.7 nm (Zheng et al., IEEE Transactions on Electron Devices, 2022).", "limits": "There is no silicon channel, gate metal or fixed charge, and the layer was put at the interface by hand. The potentials have no explicit long-range electrostatics. PET-MAD's energies favour large dipoles more than r²SCAN's do, so it probably exaggerates differences between layers. The slab's free faces can set its gap. The melt's height is fixed by an assumed volume for each oxide, which the added thickness mostly repeats.", "note": "This is one small glass. Its step scatters from glass to glass by 0.6 to 1.2 V, depending on the layer, so only the mean of many is a prediction. A state's shares are as the DFT code divides it among the atoms, and another division would give other shares.", "zero_of_the_shifts": "The blank only adds HfO₂ to HfO₂, which should shift nothing, yet its vacuum step lies 0.21 ± 0.05 V from that of the stack with no layer, for an unknown cause. So the zero of these shifts is unsure by about that much, and those from the blank were mostly more negative than the measured ones.", "threshold_shift_of_all_cells_V": {"mean": -0.266, "standard_error": 0.083, "cells": 114, "mean_from_the_stack_with_no_layer": -0.044}, "r2SCAN": {"vacuum_step_hafnia_less_silica_eV": -0.179, "slab_gap_eV": 1.094, "highest_filled_state_shares": {"O": 0.95, "Si": 0.0, "Hf": 0.05, "Tc": 0.0, "Y": 0.0}, "lowest_empty_state_shares": {"O": 0.49, "Si": 0.0, "Hf": 0.02, "Tc": 0.48, "Y": 0.01}, "threshold_shift_V": -1.243, "largest_force_left_eV_per_angstrom": 0.077, "dopants": {"Tc": {"effective_coordination_number": 3.85, "oxygen_bond_angstrom": 1.71, "share_of_its_oxygens_on_Si": 0.12, "share_of_its_oxygens_on_Hf": 0.25}, "Y": {"effective_coordination_number": 4.7, "oxygen_bond_angstrom": 2.222, "share_of_its_oxygens_on_Si": 0.44, "share_of_its_oxygens_on_Hf": 0.44}}, "Si_O_Si_bridges": 45, "oxygens_on_one_Si": 6, "O_O_bonds": 0}, "HSE06_on_that_structure": {"vacuum_step_hafnia_less_silica_eV": -0.201, "slab_gap_eV": 2.003}, "structure_from_the_learned_potentials": {"cell_angstrom": [10.5, 10.5, 29.0], "elements": "O Si Si Si O O O Si O O O O O O O Si O O Si Si O O Si O O Si O O Si O Si O Si O Si O O O Si O O O O O Si Si O O O Si O O O O Si O O Si O O O O O Si O Si O Si Si Si O O O O Hf O O O Hf Hf O Hf O Hf Hf O O Hf O O O O Hf O O O O Hf Hf O O O Hf O O Hf O O O O Hf O Hf Hf O O Hf Hf Hf O O O O O O O O O Hf O O Hf Hf Hf Hf O O O O Hf O O O O Tc O O O O O O Y O Y O Tc O O", "tags": "00010101100101010011101101110001011110000001000010010101011110101100010112121211111222221212111212222222112122211212121121221211112122121122211111111111111111", "positions_angstrom": [[7.743, 0.365, 5.648], [9.655, 6.299, 8.267], [7.18, 1.645, 6.523], [8.111, 6.579, 10.857], [1.966, 5.513, 5.85], [2.739, 3.945, 9.775], [10.245, 7.582, 7.482], [2.219, 9.406, 10.437], [2.104, 0.492, 10.873], [6.762, 8.245, 5.454], [7.498, 1.3, 8.101], [10.015, 0.445, 10.777], [8.402, 5.485, 7.616], [5.925, 9.4, 12.275], [0.429, 5.288, 8.189], [0.186, 0.83, 14.331], [3.124, 0.401, 6.875], [3.268, 7.054, 7.613], [10.198, 9.693, 11.79], [3.18, 4.296, 11.28], [7.026, 5.392, 10.833], [9.973, 4.476, 5.897], [5.459, 5.782, 11.077], [5.213, 6.907, 12.226], [5.882, 6.712, 7.441], [1.565, 5.796, 13.047], [7.213, 7.885, 10.531], [7.216, 10.404, 10.218], [1.796, 0.036, 7.745], [5.55, 1.588, 6.324], [4.544, 6.226, 8.199], [8.658, 9.285, 12.126], [3.195, 3.532, 8.291], [9.323, 6.544, 9.826], [0.963, 3.175, 12.339], [0.554, 2.07, 13.397], [0.406, 4.648, 12.693], [1.057, 1.199, 8.639], [6.973, 10.341, 8.65], [4.412, 6.795, 5.314], [4.245, 4.676, 7.817], [9.366, 8.758, 5.463], [4.045, 2.17, 8.4], [4.786, 4.369, 11.436], [7.913, 9.271, 6.043], [8.308, 4.665, 6.219], [7.144, 5.593, 5.416], [2.264, 9.379, 8.79], [2.595, 3.175, 12.284], [2.872, 6.86, 6.035], [5.365, 10.351, 8.292], [4.75, 6.412, 9.77], [7.734, 9.245, 7.692], [3.521, 8.757, 11.152], [6.051, 6.814, 5.829], [0.516, 2.754, 10.827], [7.751, 3.126, 6.193], [7.243, 9.278, 11.346], [0.252, 10.012, 13.307], [0.808, 8.762, 11.021], [1.025, 7.258, 13.303], [1.903, 3.441, 7.279], [8.662, 6.689, 12.404], [0.908, 4.65, 6.756], [2.551, 5.731, 11.72], [4.593, 8.412, 12.333], [0.64, 10.018, 6.774], [0.274, 8.526, 6.282], [4.538, 0.976, 7.442], [0.803, 1.287, 10.233], [1.712, 7.989, 5.645], [9.148, 6.524, 15.229], [8.983, 0.557, 19.696], [2.158, 5.672, 21.864], [10.349, 2.097, 19.555], [10.131, 2.176, 21.658], [5.886, 5.809, 17.846], [2.159, 9.172, 21.867], [2.042, 0.361, 17.361], [4.617, 2.344, 19.61], [1.7, 7.151, 16.157], [10.078, 5.407, 19.512], [7.064, 5.23, 14.088], [3.624, 9.171, 23.265], [6.289, 0.428, 22.163], [7.404, 2.179, 21.865], [4.876, 5.677, 21.68], [6.289, 7.426, 22.163], [7.857, 3.962, 16.312], [4.919, 0.425, 23.637], [0.254, 3.857, 15.961], [7.735, 3.928, 23.681], [10.236, 9.35, 19.597], [5.1, 1.242, 15.365], [0.358, 1.605, 17.652], [7.401, 9.177, 21.868], [1.102, 9.209, 18.056], [3.624, 2.17, 23.265], [8.881, 2.176, 23.245], [10.173, 7.426, 23.612], [7.733, 0.429, 23.68], [10.13, 5.675, 21.658], [3.623, 5.671, 23.262], [4.876, 9.176, 21.681], [0.489, 7.384, 19.893], [9.319, 2.629, 16.471], [2.476, 7.42, 23.681], [1.008, 0.444, 20.036], [2.476, 3.921, 23.68], [4.92, 7.422, 23.638], [1.044, 0.421, 22.146], [6.876, 7.933, 14.598], [1.93, 7.274, 18.209], [1.044, 3.921, 22.143], [9.116, 3.542, 18.719], [2.476, 0.421, 23.686], [7.221, 4.22, 18.129], [8.881, 5.675, 23.245], [1.797, 5.06, 16.215], [0.762, 3.859, 20.069], [10.175, 3.923, 23.613], [6.296, 9.155, 17.414], [10.172, 0.426, 23.613], [4.92, 3.925, 23.639], [6.061, 7.306, 20.039], [4.877, 2.178, 21.682], [6.041, 0.721, 19.913], [1.34, 0.338, 15.36], [7.34, 0.118, 18.591], [0.618, 5.733, 17.928], [2.159, 2.17, 21.867], [6.963, 7.442, 18.401], [1.044, 7.422, 22.143], [8.88, 9.175, 23.245], [4.426, 5.689, 19.425], [7.403, 5.676, 21.866], [6.189, 3.814, 19.911], [8.294, 5.934, 18.741], [7.734, 7.426, 23.68], [6.289, 3.927, 22.164], [10.129, 9.176, 21.658], [3.441, 1.25, 18.394], [3.318, 7.293, 19.58], [5.354, 3.089, 17.583], [7.932, 6.642, 14.088], [3.181, 5.586, 17.661], [9.316, 1.18, 15.064], [2.38, 5.243, 14.336], [8.516, 8.784, 18.716], [7.697, 1.598, 17.453], [5.093, 3.982, 14.926], [1.895, 8.649, 14.676], [3.97, 8.688, 13.797], [5.221, 9.487, 15.547], [2.915, 2.972, 16.135], [4.627, 2.8, 15.987], [3.557, 3.947, 19.826], [3.309, 9.536, 16.409]]}, "structure_after_r2SCAN": {"cell_angstrom": [10.5, 10.5, 29.0], "elements": "O Si Si Si O O O Si O O O O O O O Si O O Si Si O O Si O O Si O O Si O Si O Si O Si O O O Si O O O O O Si Si O O O Si O O O O Si O O Si O O O O O Si O Si O Si Si Si O O O O Hf O O O Hf Hf O Hf O Hf Hf O O Hf O O O O Hf O O O O Hf Hf O O O Hf O O Hf O O O O Hf O Hf Hf O O Hf Hf Hf O O O O O O O O O Hf O O Hf Hf Hf Hf O O O O Hf O O O O Tc O O O O O O Y O Y O Tc O O", "tags": "00010101100101010011101101110001011110000001000010010101011110101100010112121211111222221212111212222222112122211212121121221211112122121122211111111111111111", "positions_angstrom": [[7.743, 0.365, 5.648], [9.655, 6.299, 8.267], [7.18, 1.645, 6.523], [8.076, 6.528, 10.84], [1.966, 5.513, 5.85], [2.7, 3.926, 9.764], [10.245, 7.582, 7.482], [2.236, 9.351, 10.443], [2.106, 0.435, 10.872], [6.762, 8.245, 5.454], [7.498, 1.3, 8.101], [10.028, 0.324, 10.749], [8.402, 5.485, 7.616], [5.925, 9.314, 12.298], [0.429, 5.288, 8.189], [0.223, 0.67, 14.364], [3.124, 0.401, 6.875], [3.268, 7.054, 7.613], [10.213, 9.588, 11.788], [3.143, 4.239, 11.281], [6.991, 5.344, 10.772], [9.973, 4.476, 5.897], [5.431, 5.734, 11.053], [5.208, 6.832, 12.229], [5.882, 6.712, 7.441], [1.497, 5.656, 13.096], [7.194, 7.841, 10.513], [7.193, 10.361, 10.222], [1.796, 0.036, 7.745], [5.55, 1.588, 6.324], [4.544, 6.226, 8.199], [8.66, 9.2, 12.105], [3.195, 3.532, 8.291], [9.31, 6.522, 9.828], [0.978, 3.032, 12.394], [0.69, 1.91, 13.473], [0.371, 4.485, 12.747], [1.057, 1.199, 8.639], [6.973, 10.341, 8.65], [4.412, 6.795, 5.314], [4.245, 4.676, 7.817], [9.366, 8.758, 5.463], [4.045, 2.17, 8.4], [4.751, 4.324, 11.394], [7.913, 9.271, 6.043], [8.308, 4.665, 6.219], [7.144, 5.593, 5.416], [2.264, 9.379, 8.79], [2.603, 3.084, 12.263], [2.872, 6.86, 6.035], [5.365, 10.351, 8.292], [4.726, 6.411, 9.767], [7.734, 9.245, 7.692], [3.545, 8.715, 11.154], [6.051, 6.814, 5.829], [0.482, 2.641, 10.89], [7.751, 3.126, 6.193], [7.232, 9.225, 11.346], [0.27, 9.886, 13.302], [0.843, 8.673, 11.022], [0.91, 7.104, 13.331], [1.903, 3.441, 7.279], [8.583, 6.591, 12.412], [0.908, 4.65, 6.756], [2.493, 5.641, 11.772], [4.583, 8.34, 12.362], [0.64, 10.018, 6.774], [0.274, 8.526, 6.282], [4.538, 0.976, 7.442], [0.796, 1.212, 10.24], [1.712, 7.989, 5.645], [9.111, 6.219, 15.195], [8.852, 0.229, 19.786], [2.021, 5.335, 21.956], [10.214, 1.771, 19.649], [9.994, 1.84, 21.75], [5.769, 5.492, 17.924], [2.022, 8.836, 21.959], [1.899, 0.064, 17.473], [4.503, 2.022, 19.704], [1.48, 6.904, 16.219], [9.981, 5.091, 19.602], [7.027, 4.957, 14.028], [3.487, 8.834, 23.357], [6.152, 0.091, 22.255], [7.267, 1.842, 21.957], [4.739, 5.34, 21.773], [6.152, 7.089, 22.255], [7.732, 3.652, 16.406], [4.782, 0.088, 23.729], [0.168, 3.583, 16.024], [7.598, 3.591, 23.774], [10.095, 9.022, 19.701], [4.836, 0.923, 15.45], [0.242, 1.3, 17.73], [7.264, 8.841, 21.96], [0.942, 8.912, 18.147], [3.487, 1.834, 23.357], [8.744, 1.839, 23.338], [10.036, 7.09, 23.704], [7.596, 0.092, 23.772], [9.993, 5.339, 21.75], [3.486, 5.334, 23.355], [4.739, 8.84, 21.774], [0.357, 7.058, 19.978], [9.23, 2.355, 16.543], [2.339, 7.084, 23.773], [0.883, 0.125, 20.113], [2.339, 3.584, 23.773], [4.783, 7.086, 23.73], [0.908, 0.085, 22.238], [6.826, 7.653, 14.658], [1.798, 6.994, 18.29], [0.907, 3.584, 22.235], [9.001, 3.213, 18.778], [2.339, 0.084, 23.778], [7.117, 3.931, 18.228], [8.744, 5.338, 23.337], [1.68, 4.836, 16.262], [0.628, 3.524, 20.161], [10.038, 3.586, 23.706], [6.177, 8.816, 17.508], [10.035, 0.089, 23.705], [4.783, 3.588, 23.731], [5.921, 6.966, 20.124], [4.74, 1.841, 21.774], [5.92, 0.412, 19.971], [1.316, 0.111, 15.434], [7.228, -0.217, 18.668], [0.541, 5.409, 18.026], [2.022, 1.833, 21.959], [6.846, 7.112, 18.504], [0.907, 7.086, 22.235], [8.743, 8.839, 23.337], [4.294, 5.397, 19.513], [7.266, 5.34, 21.958], [6.07, 3.465, 19.98], [8.19, 5.619, 18.838], [7.597, 7.089, 23.772], [6.152, 3.59, 22.256], [9.992, 8.839, 21.75], [3.342, 0.976, 18.405], [3.141, 6.952, 19.709], [5.274, 2.733, 17.636], [7.868, 6.386, 14.093], [3.086, 5.365, 17.678], [9.324, 1.008, 15.039], [2.311, 5.105, 14.386], [8.388, 8.45, 18.817], [7.628, 1.184, 17.452], [5.068, 3.637, 15.006], [1.812, 8.409, 14.757], [3.918, 8.542, 13.82], [5.08, 9.195, 15.701], [2.804, 2.793, 16.203], [4.494, 2.512, 16.072], [3.447, 3.637, 19.85], [3.172, 9.159, 16.543]]}, "run_times": ["melt and quench of 2 cells with the learned potential PET-MAD, 64 runs (158 atoms): 2,080 to 5,128 s each on 4 vCPUs (AMD EPYC, Intel Xeon).", "r²SCAN relaxation, 128 runs (158 atoms): 125 to 677 s each on 16 vCPUs (AMD EPYC, Intel Xeon).", "HSE06 single point, 3 runs (158 atoms): 720 to 1,061 s each on 16 vCPUs (AMD EPYC)."]}